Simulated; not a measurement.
{"formula": "Ta3Mo(PO4)6", "space_group": "R3", "property": "magnetic ordering temperature, exchange couplings and magnons", "method": {"name": "r²SCAN+U (U = 2.7 eV on Mo) fit to collinear orders' energies, with a classical Monte Carlo", "program": "The DFT code and UppASD 6.0.2", "known_error": "On oxides and fluorides with a U it was mostly too low, and came within a quarter of the measured ordering temperature for 7 of 9 in our first test but only 1 of 11 in a second, where it gave 0.1 to 2 times the measured one, and it was far too high for a ferromagnetic iodide."}, "notes": ["These values belong to the calculated collinear order, which may well not be the real one, and another order would have others.", "The couplings are from the energies of collinear orders, with the relaxed crystal held. 6 runs were made, in cells of up to 68 atoms. The k-meshes have 12 to 16 points.", "The values leave out spin–orbit coupling.", "The remaining notes are on the crystal's structure and ground state.", "The gap in r²SCAN+U may be too narrow, but a U on Mo or W can also open a gap in a crystal that is really a metal.", "r²SCAN+U can choose the wrong magnetic order, or give one to a crystal that really has none."], "caution": "The crystal's structure or ground state is in some doubt; see the notes after the results.", "values": {"curie_temperature_K": null}, "structure": {"cell": {"a": 8.672, "c": 22.375}, "sites": [["Ta", "3a", 0, 0, 0], ["Ta", "3a", 0, 0, 0.215], ["Ta", "3a", 0, 0, 0.4984], ["Mo", "3a", 0, 0, 0.7141], ["P", "9b", -0.0019, 0.2821, 0.6079], ["P", "9b", 0.0044, 0.7206, 0.1066], ["O", "9b", 0.0513, 0.8473, 0.0526], ["O", "9b", 0.0593, 0.8379, 0.7677], ["O", "9b", 0.0214, 0.195, 0.5511], ["O", "9b", -0.0043, 0.1867, 0.2621], ["O", "9b", 0.1491, 0.6601, 0.8298], ["O", "9b", 0.1727, 0.4445, 0.3273], ["O", "9b", 0.1604, 0.684, 0.1145], ["O", "9b", 0.1764, 0.4571, 0.6186]], "relaxed_in": "r²SCAN+U (U = 2.7 eV on Mo)", "starting_structure": "a guess, made by putting other elements into a known structure and scaling its cell"}, "ground_state": {"method": "r²SCAN+U", "program": "dft", "energy_above_hull_meV_per_atom": 0, "magnetic_order": "ferromagnetic", "kind_of_order_is_decided_in_this_method": false}, "notes_on_the_results": {"notes": ["They are fitted to E = −Σ J e·e over pairs of unit vectors, so a positive J favours parallel spins. There are 2 couplings, out to 9.0 Å, which take in those of longer bonds. The fit misses the energies by 0.00 meV per spin, where those energies span 0.03 meV per spin. The spins are Mo 3.0 μB, by the orders' net moments.", "No coupling reaches 0.01 meV, so its spins are as good as free, and there are no values.", "The remaining notes are on the crystal's structure and ground state.", "The magnetic order is undecided, since the lowest states are too close to rank with confidence. The spins lie 8.7 Å or more apart and hardly couple, so they would be paramagnetic at all but the lowest temperatures."]}, "run_times": {"this_property": ["r²SCAN+U single point, 6 runs (68 atoms, spin-polarised): from 22 s (16 k-points) to 43 s (12 k-points) on 16 vCPUs (AMD EPYC), summing to 3.4 min."]}}